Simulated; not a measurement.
{"material": "KNb₀.₅Sb₀.₅O₃/KSbO₃ on PbSn₀.₂₅Ti₀.₇₅O₃(001)", "family": "junctions of perovskite oxides", "design": {"substrate": "PbSn0.25Ti0.75O3", "face": "001", "first": "KNb0.5Sb0.5O3", "second": "KSbO3"}, "method": "PAW at 520 eV. Each layer is relaxed in r²SCAN as a strained bulk crystal. Its band edges are those of a dielectric-dependent hybrid, which is PBE0 with its share of exact exchange set once to the inverse of the layer's electronic permittivity in r²SCAN. r²SCAN adds the shifts from a finer k-mesh and from spin–orbit coupling. The potentials at the atoms of an r²SCAN superlattice line up the two layers, whose middles are held while the interfaces relax, and the barriers are the mean of its two interfaces'.", "check_against_measurements": {"summary": "The barrier for holes was compared with five measured junctions (Schafranek et al., 2011; Treske et al., 2015; Baniecki et al., 2017; Kim et al., 2019; Hoffmann et al., 2026), which are too few for a verdict. Two of the five are photoemission values that their authors think 0.3 and 0.4 eV too small, and two more junctions were left out since laboratories disagree. Its mean error was 0.58 eV in a value, more than the measured values' mean size of 0.34 eV, and 0.43 eV in a change between two junctions, which beats predicting no change (0.73 eV) only through one of the five. Two barriers calculated as 1.1 eV were measured as 0.16 and 0.30 eV, and one calculated as −0.54 eV as 0.15 eV. HSE06, which hadn't been chosen beforehand, did better on the same five, with 0.37 eV in a value and 0.16 eV in a change. The barrier for electrons did worse than predicting no change, with a mean error of 1.2 eV on six junctions, whose values were derived from valence offsets and gaps, or from tunnelling fits that their authors call underestimates (Kim et al., 2017 and 2019; Cho et al., 2021). Alloys and the gaps are unchecked.", "properties": {"barrier for holes": {"bar": "missed, with too few cases, an error in a change of 0.43 eV, against a bar of 0.35 and 0.73 for predicting no change, and an error in a value of 0.58 eV, against a bar of 0.17", "least_change_taken_as_resolved": "0.75 eV"}}, "failed": {"barrier for electrons": "an error in a change of 0.83 eV, against a bar of 0.13 and 0.27 for predicting no change"}}, "no_result": "A layer has next to no gap in r²SCAN, so it has no permittivity to set the hybrid by.", "run_times": ["r²SCAN relaxation of a strained layer in the DFT code, 4 runs (20 atoms): 41 to 94 s each on 16 vCPUs (Intel Xeon).", "r²SCAN bands and permittivity of a strained layer in the DFT code (20 atoms): 219 s on 16 vCPUs (AMD EPYC).", "r²SCAN bands and permittivity of a strained layer in the DFT code, with no result: 15 s on 16 vCPUs (Intel Xeon).", "r²SCAN relaxation of the superlattice (120 atoms): 290 s on 16 vCPUs (Intel Xeon)."]}